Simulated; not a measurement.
{"formula": "C18H10N4O4Zn", "space_group": "P-1", "property": "effective masses", "method": {"name": "r²SCAN+rVV10 without spin–orbit coupling or phonons, as the bare bands' conductivity masses, averaged over each edge's carriers at 300 K", "program": "The DFT code and BoltzTraP2 26.3.1"}, "notes": ["A carrier's mass is the harmonic mean over directions.", "The distance to the next band is the least at one k-point, among the states within 0.1 eV of the edge.", "A density-of-states mass gives the effective density of states at 300 K, and can lie under the conductivity mass where a band isn't parabolic.", "Values are capped at 50 mₑ. A heavier mass is only rough, and the interpolation's noise can make it far too light.", "Coordinates of k are in the reciprocal axes of the conventional cell.", "The remaining notes are on the crystal's structure and ground state.", "The gap in r²SCAN+rVV10 is typically 20 to 30% too narrow, by our tests."], "caution": "Some of these results are doubtful; see the notes after them.", "values": {"electron_mass_mₑ": 5.2, "electron_masses_by_direction_mₑ": {"along a": 1.8, "at 5° from b": "over 50", "normal to the ab plane": "over 50"}, "electron_mass_within_layers_mₑ": 3.5, "electron_density_of_states_mass_mₑ": 6.1, "effective_density_of_conduction_states_at_300_K_per_cm3": 3.8e+20, "conduction_bottom_at": "zone-boundary point k = (0.5, 0, −0.5)", "distance_to_the_next_conduction_band_eV": 0.05, "hole_mass_mₑ": "over 50", "hole_masses_by_direction_mₑ": {"at 8° from b": 36, "at 8° from the normal to the bc plane": "over 50", "at 8° from the normal to the ab plane": "over 50"}, "hole_mass_within_layers_mₑ": "over 50", "hole_density_of_states_mass_mₑ": 12, "effective_density_of_valence_states_at_300_K_per_cm3": 1.1e+21, "valence_top_at": "zone-boundary point k = (0.5, −0.5, 0)", "distance_to_the_next_valence_band_eV": 0.14}, "structure": {"cell": {"a": 6.723, "b": 8.158, "c": 14.003, "alpha": 103.33, "beta": 97.67, "gamma": 95.42}, "sites": [["Zn", "2i", 0.1216, 0.5028, 0.403], ["C", "2i", 0.0048, 0.5962, 0.8065], ["C", "2i", 0.024, 0.0834, 0.518], ["C", "2i", 0.0232, 0.2022, 0.4525], ["C", "2i", 0.0392, 0.7175, 0.9868], ["C", "2i", 0.0765, 0.8294, 0.1533], ["C", "2i", 0.099, 0.0929, 0.8607], ["C", "2i", 0.1125, 0.6175, 0.9023], ["C", "2i", 0.1382, 0.2053, 0.0273], ["C", "2i", 0.1786, 0.327, 0.2078], ["C", "2i", 0.2371, 0.4351, 0.736], ["C", "2i", 0.2486, 0.2268, 0.1265], ["C", "2i", 0.2879, 0.5391, 0.9124], ["C", "2i", 0.3504, 0.4461, 0.829], ["C", "2i", 0.3901, 0.7866, 0.4066], ["C", "2i", 0.4222, 0.1492, 0.1462], ["C", "2i", 0.4391, 0.2813, 0.3193], ["C", "2i", 0.4835, 0.8236, 0.7569], ["C", "2i", 0.506, 0.9566, 0.4541], ["O", "2i", 0.0405, 0.8458, 0.6373], ["O", "2i", 0.0969, 0.3593, 0.4978], ["O", "2i", 0.3113, 0.7065, 0.4649], ["O", "2i", 0.3713, 0.733, 0.3151], ["N", "2i", 0.0687, 0.5067, 0.7251], ["N", "2i", 0.1453, 0.7352, 0.0778], ["N", "2i", 0.2062, 0.1094, 0.9495], ["N", "2i", 0.2746, 0.3539, 0.3017], ["H", "2i", 0.0651, 0.1353, 0.5976], ["H", "2i", 0.1483, 0.0153, 0.7966], ["H", "2i", 0.162, 0.8437, 0.2269], ["H", "2i", 0.2849, 0.3684, 0.6684], ["H", "2i", 0.3702, 0.5558, 0.9866], ["H", "2i", 0.3485, 0.8784, 0.7371], ["H", "2i", 0.4035, -0.0118, 0.5919], ["H", "2i", 0.4795, 0.0691, 0.0856], ["H", "2i", 0.4854, 0.3832, 0.8323], ["H", "2i", 0.5119, 0.3054, 0.3962]], "relaxed_in": "r²SCAN+rVV10", "starting_structure": "a measured one from the Crystallography Open Database"}, "ground_state": {"method": "r²SCAN+rVV10", "program": "dft", "energy_above_hull_meV_per_atom": 223, "magnetic_order": "none"}, "notes_on_the_results": {"notes": ["Electrons, whose edge lies at the zone-boundary point k = (0.5, 0, −0.5): 1.78 mₑ along a, 70 at 5° from b and 580 normal to the ab plane, with a harmonic mean of 5.20. Within the layers the mass runs from 1.78 mₑ along a to 70 at 5° from b, with a harmonic mean of 3.48, or 3.44 with the heavier counted as 50. Their density-of-states mass, with all bands and valleys, is 6.09 mₑ. At the edge's own wavevector, the next band lies 0.10 eV higher. Among the states within 0.1 eV of the edge, that vertical distance falls to about 0.05 eV.", "Holes, whose edge lies at the zone-boundary point k = (0.5, −0.5, 0): 35.9 mₑ at 8° from b, 110 at 8° from the normal to the bc plane and 280 at 8° from the normal to the ab plane, with a harmonic mean of 74. Within the layers the mass runs from 35.9 mₑ at 8° from b to 110 at 12° from the normal to the bc plane, with a harmonic mean of 54, or 41.8 with the heavier counted as 50. Their density-of-states mass, with all bands and valleys, is 12.3 mₑ. At the edge's own wavevector, the next band lies 0.25 eV lower. Among the states within 0.1 eV of the edge, that vertical distance falls to about 0.14 eV.", "HSE06 puts the valence top at zone-boundary point k = (0, 0, 0.5), so the holes' masses may differ from these.", "The remaining notes are on the crystal's structure and ground state.", "Its volume ends 8% smaller than in the measured structure from which it began. The calculation leaves out thermal and zero-point expansion."], "on_the_method": {"known_error": "We have no test on bands as narrow as its electrons' and holes', whose masses depend strongly on the functional, and whose real carriers often hop as small polarons."}}, "run_times": {"this_property": ["r²SCAN+rVV10 single point with band energies, 4 runs (74 atoms, 18 k-points): from 22 s (bands at 46 k-points) to 84 s (bands at 320 k-points) on 16 vCPUs (AMD EPYC), summing to 4.3 min.", "BoltzTraP2, band interpolation and Boltzmann transport (74 atoms, 13 bands, 309 irreducible k-points): 4 s on 4 vCPUs (AMD EPYC).", "Together these used 69 vCPU-minutes."]}}